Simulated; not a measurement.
{"formula": "Pt2HfGa", "space_group": "Fm-3m", "property": "relaxed structure and formation energy", "method": {"name": "r²SCAN", "program": "our DFT code", "known_error": "On alloys and other crystals with few anions or none in our tests, it missed measured formation enthalpies by 0.05 eV per atom and volumes by 1.5% on average. Its competing phases and elements may have used any of our builds. Put on one zero, their energies agreed within 0.13 meV per atom in nine of ten, but about one magnetic run in fifty ended in another state."}, "notes": ["A learned potential took the relaxation's first steps, and DFT finished it. No distortion of lower symmetry was looked for, except any that an order of spins or orbitals brings, so the crystal may be unstable against one.", "The values with spin–orbit coupling rest on a further run, with no atom moved. All the others leave it out. In our tests on six compounds, our DFT code and VASP differed by 0.01 eV per atom on average in the coupling's effect on the formation energy.", "The hull is built from a list of measured and predicted phases of these elements, in the same method. Most of those were relaxed by a learned potential and then loosely by DFT, which in a few left the potential's cell as it was.", "In our tests the cohesive energies of 22 transition metals missed by 0.4 eV per atom on average, and a compound carries its elements' errors in proportion.", "The states at the Fermi level are averaged over about 0.1 eV.", "The formation energy is relative to fcc Pt, hcp Hf and α-Ga."], "values": {"formation_energy_eV_per_atom": -0.902, "energy_above_hull_meV_per_atom": 174, "cohesive_energy_eV_per_atom": 6.04, "band_gap_eV": 0.0, "states_at_fermi_level_per_eV_per_atom": 0.47, "unenhanced_sommerfeld_coefficient_mJ_per_K2_per_mol_of_atoms": 1.11, "density_g_per_cm3": 15.98, "volume_Å3_per_atom": 16.58, "magnetic_order": "none", "formation_energy_with_spin_orbit_eV_per_atom": -0.873, "band_gap_with_spin_orbit_eV": 0.0, "states_at_fermi_level_with_spin_orbit_per_eV_per_atom": 0.49, "dimensions_of_bonding": 3, "is_polar": false, "nearest_neighbours_Å": {"Pt–Ga": 2.78, "Pt–Hf": 2.78}, "neighbours": {"Pt": "4 Hf at 2.78 Å, 4 Ga at 2.78 Å and 6 Pt at 3.21 Å", "Hf": "8 Pt at 2.78 Å and 6 Ga at 3.21 Å", "Ga": "8 Pt at 2.78 Å and 6 Hf at 3.21 Å"}, "lowest_mixture_of_other_formulas": [{"formula": "HfPtGa", "space_group": "P-62c", "share_of_atoms": 0.45, "formation_energy_eV_per_atom": -1.044, "structure_is_from": "the Materials Project"}, {"formula": "HfPt3", "space_group": "P6_3/mmc", "share_of_atoms": 0.4, "formation_energy_eV_per_atom": -1.15, "structure_is_from": "the Materials Project"}, {"formula": "PtGa2", "space_group": "Fm-3m", "share_of_atoms": 0.15, "formation_energy_eV_per_atom": -0.63, "structure_is_from": "the Materials Project"}], "energy_above_that_mixture_meV_per_atom": 122}, "structure": {"cell": {"a": 6.425}, "sites": [["Pt", "8c", 0.25, 0.25, 0.25], ["Hf", "4a", 0, 0, 0], ["Ga", "4b", 0.5, 0.5, 0.5]], "relaxed_in": "r²SCAN", "before_relaxation": {"source": "a guess, made by putting other elements into a known structure and scaling its cell", "space_group": "Fm-3m", "cell": {"a": 6.434}, "sites": [["Pt", "8c", 0.25, 0.25, 0.25], ["Hf", "4a", 0, 0, 0], ["Ga", "4b", 0.5, 0.5, 0.5]]}}, "notes_on_the_results": {"notes": ["The crystal lies 174 meV per atom above another structure of this formula, one from Alexandria in space group P6_3/mmc. That structure has a formation energy of −1.076 eV per atom and 17.0 Å³ per atom, and is listed with 8 atoms in its primitive cell. On its own mesh of k-points, that structure's gap is zero in r²SCAN.", "The relaxed crystal is itself among the listed phases, one built by analogy.", "No lower state came from starting with parallel spins."]}, "run_times": {"relaxation_and_ground_state": ["The learned potential PET-MAD, first guess at the structure, which DFT may not use (4 atoms): 15 s on 4 vCPUs (AMD EPYC).", "Our DFT code, r²SCAN single point, 4 runs (4 atoms): from 5 s (8×8×8 k-mesh, light settings) to 9 s (5×5×5 k-mesh, spin-polarised) on 4 vCPUs (Intel Xeon), summing to 26 s.", "Our DFT code, r²SCAN relaxation, 2 runs (4 atoms, 4 steps): 13 s (8×8×8 k-mesh) and 27 s (15×15×15 k-mesh) on 4 vCPUs (Intel Xeon).", "Our DFT code, r²SCAN single point with band energies (4 atoms, 9×9×9 k-mesh, bands at 132 k-points): 12 s on 4 vCPUs (Intel Xeon).", "Our DFT code, r²SCAN single point with density of states (4 atoms, 13×13×13 k-mesh): 10 s on 4 vCPUs (Intel Xeon).", "Our DFT code, r²SCAN+SOC single point with density of states (4 atoms, 13×13×13 k-mesh): 6 s on 16 vCPUs (AMD EPYC).", "Together these used 8.5 vCPU-minutes."]}}